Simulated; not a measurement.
{"formula": "LaMgSi2", "space_group": "I4_1/amd", "property": "electric field gradients and quadrupole couplings", "method": {"name": "r²SCAN", "program": "dft", "known_error": "In our tests on 74 crystals, 83 quadrupole couplings of various elements lay typically 10% from the measured ones, and within 25% four times in five, though small ones can be far off."}, "notes": ["The gradients are for atoms at rest. Vzz is the tensor's principal value of largest size. A coupling is the size of eQVzz/h, for the isotope's tabulated quadrupole moment Q (Stone, IAEA, INDC(NDS)-0833, 2021). A site's number counts its element's sites in the structure's order."], "caution": "Some of these results are doubtful; see the notes after them.", "values": {"sites": {"La": {"Vzz_1e21_V_per_m2": -1.21, "asymmetry": 0.99, "isotope": "139La", "quadrupole_coupling_size_MHz": 6.02, "highest_NQR_line_MHz": 1.15}, "Mg": {"Vzz_1e21_V_per_m2": 0.35, "asymmetry": 0.53, "isotope": "25Mg", "quadrupole_coupling_size_MHz": 1.69, "highest_NQR_line_MHz": 0.484}, "Si1": {"Vzz_1e21_V_per_m2": 2.9, "asymmetry": 0.39}, "Si2": {"Vzz_1e21_V_per_m2": 2.6, "asymmetry": 0.19}}}, "structure": {"origin_choice": 2, "cell": {"a": 4.331, "c": 36.938}, "sites": [["La", "8e", 0, 0.25, 0.2982], ["Mg", "8e", 0, 0.25, 0.125], ["Si", "8e", 0, 0.25, 0.7641], ["Si", "8e", 0, 0.25, 0.8271]], "relaxed_in": "r²SCAN", "starting_structure": "a calculated one from the Materials Project"}, "ground_state": {"method": "r²SCAN", "program": "dft", "energy_above_hull_meV_per_atom": 0, "magnetic_order": "none"}, "notes_on_the_results": {"notes": ["At Mg, Si1 and Si2, a coarser mesh of k-points may change the gradient by up to a quarter, or by 0.04 × 10²¹ V/m² where it is small.", "Where the asymmetry is near 1, Vzz's sign and axis say little."]}, "run_times": {"this_property": ["r²SCAN single point with electric field gradients (16 atoms, 675 k-points): 13 s on 16 vCPUs (Intel Xeon).", "r²SCAN single point with electric field gradients (16 atoms, 256 k-points): 11 s on 4 vCPUs (AMD EPYC).", "Together these used 4.2 vCPU-minutes."]}}